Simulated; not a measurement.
{"series": "CCHCHC(C)C* → CCHCHCC* + C*, on the clean faces of conductors", "what_changes": "the face", "about": "These values are gathered from the members' own records, and the series may have further members that aren't given here. A pair of members is compared in the methods that have both. The methods disagree on it if two put it in opposite orders, each by more than any stated margin, and it's otherwise too close to tell if one is within that margin. Signs are counted likewise. A percentage is null where the mean size is within the margin. Agreement between methods doesn't show that they're right.", "quantities": [{"quantity": "the reaction's energy, in eV", "methods_and_checks": ["Plane-wave PAW DFT. rev-vdW-DF2 made the structures and vibrations, from starts that learned potentials proposed, and r²SCAN+rVV10, optB88-vdW and RPBE are single points on those structures. optB88-vdW is close kin to rev-vdW-DF2, so their agreement shows little, and RPBE has no dispersion, so it binds large fragments too weakly. A star marks what is adsorbed. Each fragment is alone in its cell on a clean face, where a film that grows is crowded and rough. Energies are electronic, with no zero-point energy unless they say so. Against 9 binding energies of H, O and small molecules on Ru, Rh and Ir, derived from measurements, the mean absolute error was 0.33 eV (29% of the mean size) in rev-vdW-DF2, 0.49 (43%) in r²SCAN+rVV10, 0.33 (29%) in optB88-vdW and 0.29 (25%) in RPBE. In rev-vdW-DF2, all of them were too strong. RPBE's error is mostly that of NH₃ and two alkanes, which it binds too weakly or not at all. In rev-vdW-DF2, 7 differences between them of over 0.2 eV (0.61 on average) were 25% off, and 100% had the right sign. So rev-vdW-DF2 missed our pass mark (0.2 eV and 25%, with differences under 50% off and 85% right in sign). Trends between faces are barely tested. No measured case had a halogen, a precursor or a large ligand, or was on Mo or a compound."], "members": [{"member": "Ir(211)", "rev-vdW-DF2": -0.13, "r²SCAN+rVV10": -0.33, "optB88-vdW": 0.01, "RPBE": -0.02}, {"member": "Ru(0001)", "rev-vdW-DF2": -0.21, "r²SCAN+rVV10": -0.36, "optB88-vdW": -0.24, "RPBE": -0.24}, {"member": "Ru(10-15)", "rev-vdW-DF2": -0.98, "r²SCAN+rVV10": -1.1, "optB88-vdW": -0.91, "RPBE": -0.97}], "agreement": {"margin": 0.05, "all methods but RPBE": {"on_each_member's_sign": {"agree": 2, "disagree": 0, "too_close_to_tell": 1}, "on_each_pair's_order": {"agree": 2, "disagree": 0, "too_close_to_tell": 1}}, "all methods": {"on_each_member's_sign": {"agree": 2, "disagree": 0, "too_close_to_tell": 1}, "on_each_pair's_order": {"agree": 2, "disagree": 0, "too_close_to_tell": 1}}, "r²SCAN+rVV10 against rev-vdW-DF2": {"on_each_member's_sign": {"agree": 3, "disagree": 0}, "on_each_pair's_order": {"agree": 2, "disagree": 0, "too_close_to_tell": 1}, "mean_difference": -0.157, "mean_absolute_difference_as_percent_of_the_mean_size": 35.6, "mean_absolute_difference_in_changes_between_members_as_percent_of_their_mean_size": 9.4}, "optB88-vdW against rev-vdW-DF2": {"on_each_member's_sign": {"agree": 2, "disagree": 0, "too_close_to_tell": 1}, "on_each_pair's_order": {"agree": 3, "disagree": 0}, "mean_difference": 0.06, "mean_absolute_difference_as_percent_of_the_mean_size": 18.2, "mean_absolute_difference_in_changes_between_members_as_percent_of_their_mean_size": 20.0}, "RPBE against rev-vdW-DF2": {"on_each_member's_sign": {"agree": 2, "disagree": 0, "too_close_to_tell": 1}, "on_each_pair's_order": {"agree": 3, "disagree": 0}, "mean_difference": 0.03, "mean_absolute_difference_as_percent_of_the_mean_size": 11.4, "mean_absolute_difference_in_changes_between_members_as_percent_of_their_mean_size": 16.5}}}, {"quantity": "the barrier, as the rise from the reactants to the highest of them, the top and the products, in eV", "methods_and_checks": ["Plane-wave PAW DFT. rev-vdW-DF2 made the structures and vibrations, from starts that learned potentials proposed, and r²SCAN+rVV10, optB88-vdW and RPBE are single points on those structures. optB88-vdW is close kin to rev-vdW-DF2, so their agreement shows little, and RPBE has no dispersion, so it binds large fragments too weakly. A star marks what is adsorbed. Each fragment is alone in its cell on a clean face, where a film that grows is crowded and rough. Energies are electronic, with no zero-point energy unless they say so. Against 15 barriers of small molecules on Ru, Rh, Ir and NiAl, derived from measurements (three are those of functionals that match molecular beams, one of them RPBE), the mean absolute error was 0.41 eV (46% of the mean size) in rev-vdW-DF2, 0.50 (55%) in r²SCAN+rVV10, 0.35 (39%) in optB88-vdW and 0.16 (18%) in RPBE. On average rev-vdW-DF2 put the 7 from the gas 0.56 eV (77%) too low, the 5 splittings on the surface 0.29 eV (31%) too low and the 3 recombinations 0.28 eV (22%) too high. In rev-vdW-DF2, 29 differences between them of over 0.2 eV (0.87 on average) were 58% off, and 86% had the right sign. So rev-vdW-DF2 missed our pass mark (0.2 eV and 25%, with differences under 50% off and 85% right in sign). RPBE met it. Trends between faces are barely tested. No measured case had a halogen, a precursor or a large ligand, or was on Mo or a silicide."], "members": [{"member": "Ir(211)", "rev-vdW-DF2": 1.57, "r²SCAN+rVV10": 1.54, "optB88-vdW": 1.52, "RPBE": 1.5}, {"member": "Ru(0001)", "rev-vdW-DF2": 0.94, "r²SCAN+rVV10": 0.95, "optB88-vdW": 0.9, "RPBE": 0.97}, {"member": "Ru(10-15)", "rev-vdW-DF2": 1.12, "r²SCAN+rVV10": 1.12, "optB88-vdW": 1.19, "RPBE": 1.07}], "agreement": {"margin": 0.05, "all methods but RPBE": {"on_each_member's_sign": {"agree": 3, "disagree": 0}, "on_each_pair's_order": {"agree": 3, "disagree": 0}}, "all methods": {"on_each_member's_sign": {"agree": 3, "disagree": 0}, "on_each_pair's_order": {"agree": 3, "disagree": 0}}, "r²SCAN+rVV10 against rev-vdW-DF2": {"on_each_member's_sign": {"agree": 3, "disagree": 0}, "on_each_pair's_order": {"agree": 3, "disagree": 0}, "mean_difference": -0.00667, "mean_absolute_difference_as_percent_of_the_mean_size": 1.1, "mean_absolute_difference_in_changes_between_members_as_percent_of_their_mean_size": 6.3}, "optB88-vdW against rev-vdW-DF2": {"on_each_member's_sign": {"agree": 3, "disagree": 0}, "on_each_pair's_order": {"agree": 3, "disagree": 0}, "mean_difference": -0.00667, "mean_absolute_difference_as_percent_of_the_mean_size": 4.4, "mean_absolute_difference_in_changes_between_members_as_percent_of_their_mean_size": 19.0}, "RPBE against rev-vdW-DF2": {"on_each_member's_sign": {"agree": 3, "disagree": 0}, "on_each_pair's_order": {"agree": 3, "disagree": 0}, "mean_difference": -0.03, "mean_absolute_difference_as_percent_of_the_mean_size": 4.1, "mean_absolute_difference_in_changes_between_members_as_percent_of_their_mean_size": 15.9}}}]}